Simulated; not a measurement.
{"formula": "ZrTa3B4", "space_group": "Pmm2", "property": "orbital make-up of the electronic states", "method": {"name": "r²SCAN, with Löwdin's projections of the states", "program": "our DFT code", "known_error": "In our tests on 61 crystals, our DFT code and VASP agreed within 0.05 eV on a centre and 1 point on a share nine times in ten, but another choice of orbitals often changes a share by 10 to 60% of itself, and typically moves a centre by 0.1 eV, or by 0.3 for an early metal's d and 0.7 for a metal's p."}, "notes": ["Our DFT code projects the states on free atoms' orbitals, made orthogonal by Löwdin's method, and our own script averages over energy, so counts and shares are approximate.", "A shell's centre is the mean energy of the middle 80% of its filled states, over all its element's atoms, and its marks are the means around their 10% and 90% points. Its count includes its share of the bonds, so a formally empty shell has one too.", "Energies are from the Fermi level, and states are counted down to −17 eV. A shell may have gaps between its marks, so its centre is a mean and needn't be a level. Weight in a distant band can pull a mark far out, and the centre too.", "Densities of states are of both spins, and are converged to about 5%, except beside narrow peaks and in dips. Those at the Fermi level are averaged over about 0.1 eV, so beside a steep edge they take in its tail.", "The rest of the states lies in shells that aren't named, such as most elements' outer s, or in no orbital, as between the atoms. Most metals' empty p shells aren't projected on, so their neighbours' counts and shares take in part of that weight.", "These states are calculated without spin–orbit coupling, which would split Ta 5d."], "values": {"filled_shells": {"Zr 4d": {"electrons_per_atom": 3.0, "centre_eV": -2.43, "lower_mark_eV": -6.7, "upper_mark_eV": -0.6}, "Ta 5d": {"electrons_per_atom": 3.9, "centre_eV": -2.89, "lower_mark_eV": -7.1, "upper_mark_eV": -0.7}, "B 2p": {"electrons_per_atom": 2.5, "centre_eV": -4.17, "lower_mark_eV": -8.4, "upper_mark_eV": -1.8}}, "states_at_the_fermi_level_per_eV_per_atom": 0.22, "mean_states_per_eV_per_atom_in_ranges_from_the_fermi_level": {"−1.5 to 0 eV": 0.42, "−0.3 to 0 eV": 0.26, "0 to 0.3 eV": 0.18, "0 to 1.5 eV": 0.23}, "shares_at_the_fermi_level_percent": {"Ta 5d": 66, "Zr 4d": 19, "B 2p": 11, "the rest": 5}, "states_at_the_fermi_level_per_eV_per_atom_of_its_element": {"Zr 4d": 0.33, "Ta 5d": 0.38, "B 2p": 0.046}}, "structure": {"cell": {"a": 3.17, "b": 3.323, "c": 8.927}, "sites": [["Zr", "1a", 0, 0, 0], ["Ta", "1b", 0, 0.5, 0.4991], ["Ta", "1c", 0.5, 0, 0.7034], ["Ta", "1d", 0.5, 0.5, 0.2174], ["B", "1a", 0, 0, 0.2996], ["B", "1b", 0, 0.5, 0.787], ["B", "1c", 0.5, 0, 0.4157], ["B", "1d", 0.5, 0.5, 0.8957]], "relaxed_in": "r²SCAN", "starting_structure": "a calculated one, made by putting other elements into a structure from the Materials Project or the Crystallography Open Database and relaxing it with the learned potential PET-OMat"}, "ground_state": {"method": "r²SCAN", "program": "our DFT code", "energy_above_hull_meV_per_atom": 25, "magnetic_order": "none"}, "notes_on_the_results": {"notes": ["Within 1.5 eV of the Fermi level the density of states, per eV and atom and averaged over about 0.1 eV, is highest (0.70) at −0.95 eV. It stays above half of that from −1.28 to −0.38 eV. Within 1.5 eV of the Fermi level it is lowest (0.14) at +0.40 eV."]}, "run_times": {"this_property": ["Our DFT code, r²SCAN single point with density of states (8 atoms, 484 k-points, 3,360-point k-mesh for the density of states): 26 s on 16 vCPUs (AMD EPYC)."]}}